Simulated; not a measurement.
{"formula": "SrAu9Al2", "space_group": "I4_1/amd", "property": "orbital make-up of the electronic states", "method": {"name": "r²SCAN, with Löwdin's projections of the states", "program": "our DFT code", "known_error": "In our tests on 61 crystals, our DFT code and VASP agreed within 0.05 eV on a centre and 1 point on a share nine times in ten, but another choice of orbitals often changes a share by 10 to 60% of itself, and typically moves a centre by 0.1 eV, or by 0.3 for an early metal's d and 0.7 for a metal's p."}, "notes": ["Our DFT code projects the states on free atoms' orbitals, made orthogonal by Löwdin's method, and our own script averages over energy, so counts and shares are approximate.", "A shell's centre is the mean energy of the middle 80% of its filled states, over all its element's atoms, and its marks are the means around their 10% and 90% points. Its count includes its share of the bonds, so a formally empty shell has one too.", "Energies are from the Fermi level, and states are counted down to −12 eV, or −17 for Al 3p. A shell may have gaps between its marks, so its centre is a mean and needn't be a level. Weight in a distant band can pull a mark far out, and the centre too.", "Densities of states are of both spins, and are converged to about 5%, except beside narrow peaks and in dips. Those at the Fermi level are averaged over about 0.1 eV, so beside a steep edge they take in its tail.", "The empty d shell of Sr is projected on for the shares, and not for the counts.", "The d shell of Sr is wide enough to take in part of the neighbours' states, so its weight at the Fermi level can be too high.", "These states are calculated without spin–orbit coupling, which would split Au 5d."], "caution": "Some of these results are doubtful; see the notes after them.", "structure": {"origin_choice": 2, "cell": {"a": 11.241, "c": 7.186}, "sites": [["Sr", "4a", 0, 0.75, 0.125], ["Au", "4b", 0, 0.25, 0.375], ["Au", "32i", 0.1208, 0.0499, 0.1832], ["Al", "8d", 0, 0, 0.5]], "relaxed_in": "r²SCAN", "starting_structure": "a calculated one from the Alexandria database"}, "values": {"filled_shells": {"Au 5d": {"electrons_per_atom": 9.7, "centre_eV": -4.8, "lower_mark_eV": -6.6, "upper_mark_eV": -2.9}, "Al 3p": {"electrons_per_atom": 2.6, "centre_eV": -4.33, "lower_mark_eV": -7.7, "upper_mark_eV": -0.4}}, "states_at_the_fermi_level_per_eV_per_atom": 0.33, "mean_states_per_eV_per_atom_in_ranges_from_the_fermi_level": {"−1.5 to 0 eV": 0.31, "−0.3 to 0 eV": 0.35, "0 to 0.3 eV": 0.37, "0 to 1.5 eV": 0.33}, "shares_at_the_fermi_level_percent": {"Al 3p": 26, "Au 5d": 22, "Sr 4d": 11, "the rest": 40}, "states_at_the_fermi_level_per_eV_per_atom_of_its_element": {"Sr 4d": 0.46, "Au 5d": 0.099, "Al 3p": 0.51}}, "ground_state": {"method": "r²SCAN", "program": "our DFT code", "energy_above_hull_meV_per_atom": 21, "magnetic_order": "none"}, "notes_on_the_results": {"notes": ["Within 1.5 eV of the Fermi level the density of states, per eV and atom and averaged over about 0.1 eV, is highest (0.41) at +0.65 eV. Within 1.5 eV of the Fermi level it is lowest (0.19) at +1.40 eV.", "The rest of the states lies in shells that aren't named, such as most elements' outer s, or in no orbital, as between the atoms. At the Fermi level it is so large that the named shells are a poor description. Most metals' empty p shells aren't projected on, so their neighbours' counts and shares take in part of that weight."]}, "run_times": {"this_property": ["Our DFT code, r²SCAN single point with density of states, 2 runs (24 atoms, 6×6×6 k-mesh, 11×11×11 k-mesh for the density of states): 2.5 to 2.7 min each on 16 vCPUs (Intel Xeon).", "Of these, the runs added for the analysis of the shells (methods run: r²SCAN) used 44 vCPU-minutes.", "Of these, the runs added for the analysis of the Fermi level (methods run: r²SCAN) used 40 vCPU-minutes.", "A calculation may also rest on runs that weren't added for it."]}}